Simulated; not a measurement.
{"formula": "Ag8Zn3In2", "space_group": "P2/m", "property": "Bader charges", "method": {"name": "r²SCAN, with Bader's analysis of the density", "program": "our DFT code", "known_error": "In our tests on over 100 crystals, our DFT code's and VASP's mean charges of an element differed by 0.01 e in the median, and by about 0.3 e at most, in perchlorates, where our DFT code's match a calculation with all the electrons."}, "notes": ["Sites are numbered by element in the order of the structure's list, and are given only where an element's atoms differ by 0.05 e or more.", "A Bader charge is not an oxidation state: in a salt it's usually smaller, and in an alloy it also counts how the atoms share the space.", "Our own script averages the atoms' charges, and gives any maximum of the density on a bond between two like atoms of a non-metal or metalloid to those atoms.", "Electrons between the atoms, as in an electride, count as an atom's unless the density has a maximum there."], "values": {"mean_charges_e": {"Ag": -0.15, "Zn": 0.24, "In": 0.25}, "charges_of_unlike_sites_e": {"Ag1": -0.2, "Ag2": -0.11, "Ag3": -0.12, "Ag4": -0.17}, "mean_basin_volumes_Å3": {"Ag": 18.7, "Zn": 14.4, "In": 20.1}}, "structure": {"cell": {"a": 9.477, "b": 2.926, "c": 9.585, "beta": 118.91}, "sites": [["Ag", "2m", 0.2082, 0, 0.3113], ["Ag", "2m", 0.3425, 0, 0.8631], ["Ag", "2n", 0.1653, 0.5, 0.5527], ["Ag", "2n", 0.2834, 0.5, 0.0879], ["Zn", "1a", 0, 0, 0], ["Zn", "2n", 0.0634, 0.5, 0.7739], ["In", "2m", 0.4665, 0, 0.6428]], "relaxed_in": "r²SCAN", "starting_structure": "a calculated one from the Alexandria database"}, "ground_state": {"method": "r²SCAN", "program": "our DFT code", "energy_above_hull_meV_per_atom": 74, "magnetic_order": "none"}, "run_times": {"this_property": ["Our DFT code, r²SCAN single point with Bader charges (13 atoms, 360 k-points): 38 s on 16 vCPUs (Intel Xeon)."]}}